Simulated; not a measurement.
{"formula": "Ca6IrAu", "space_group": "P-31c", "property": "Bader charges", "method": {"name": "r²SCAN, with Bader's analysis of the density", "program": "our DFT code", "known_error": "In our tests on over 100 crystals, our DFT code's and VASP's mean charges of an element differed by 0.01 e in the median, and by about 0.3 e at most, in perchlorates, where our DFT code's match a calculation with all the electrons."}, "notes": ["A Bader charge is not an oxidation state: in a salt it's usually smaller, and in an alloy it also counts how the atoms share the space.", "Our own script averages the atoms' charges, and gives any maximum of the density on a bond between two like atoms of a non-metal or metalloid to those atoms.", "Electrons between the atoms, as in an electride, count as an atom's unless the density has a maximum there.", "The values leave out spin–orbit coupling."], "values": {"mean_charges_e": {"Ca": 1.09, "Ir": -3.71, "Au": -2.82}, "mean_basin_volumes_Å3": {"Ca": 23.6, "Ir": 73.4, "Au": 67.4}}, "structure": {"cell": {"a": 6.953, "c": 13.498}, "sites": [["Ca", "12i", 0.0004, 0.3228, 0.62], ["Ir", "2b", 0, 0, 0], ["Au", "2c", "1/3", "2/3", 0.25]], "relaxed_in": "r²SCAN", "starting_structure": "a calculated one from the Alexandria database"}, "ground_state": {"method": "r²SCAN", "program": "our DFT code", "energy_above_hull_meV_per_atom": 47, "magnetic_order": "none"}, "run_times": {"this_property": ["Our DFT code, r²SCAN single point with Bader charges (16 atoms, 196 k-points): 36 s on 16 vCPUs (Intel Xeon)."]}}